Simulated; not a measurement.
{"material": "A free film of polar orthorhombic (Pca2₁) ZrO2 with (001) faces, 2 layers of cations thick, with its lattice free, bare", "series": ["A free film of polar orthorhombic (Pca2₁) ZrO2 with (001) faces, 2 layers of cations thick, bare. What changes is the strain.", "A free film of polar orthorhombic (Pca2₁) ZrO2 with (001) faces, with its lattice free, bare. What changes is the thickness.", "A free film of a compound in the phase polar orthorhombic (Pca2₁) with (001) faces, 2 layers of cations thick, with its lattice free, bare. What changes is the compound.", "A free film of ZrO2 with faces that come from the fluorite cube's {100}, 2 layers of cations thick, with its lattice free, bare. What changes is the phase and its face."], "method": "Plane-wave PAW DFT in VASP 6.6.1, with static nuclei and a 600 eV cutoff, on a neutral periodic film of Zr4O8 with 14 Å of vacuum and a dipole correction. It was cut from the crystal's r²SCAN+rVV10 structure (indexed on a cell of 5.273, 5.062 and 5.085 Å at 90.0°, 90.0° and 90.0°), with a face of 5.062 × 5.273 Å at 90.0°. Energies are on a 2×2 k-mesh that is shifted off Γ. Levels are on a 2×2 one with Γ, which can miss a band's edge, and so are HSE06's energies, as differences from r²SCAN+rVV10's. One-shot HSE06 is HSE06's energy and levels on r²SCAN+rVV10's orbitals, without self-consistency. There is no vibrational energy, substrate or electrode. It began as the film that was found at that lattice with the help of the learned potential PET-MAD, whose search is in its own record, and r²SCAN+rVV10 then relaxed its atoms and its face's cell, with steps from PET-MAD. Areas are those before that, and its bonds are compared with the crystal's with that strain undone. Every atom was free, with no symmetry. The other functionals' values are single points on that structure and on its crystal's. By our own marks, a film keeps its phase if at most a twentieth of its middle layers' bonds break, as few are new, and as vectors they lie within 0.35 Å of the crystal's on average. A bond that moves by over 1.2 Å counts as broken.", "known_errors": ["r²SCAN+rVV10's bare surface energies, as means over Wulff shapes, against 17 measured on oxides, nearly all by calorimetry on powders: 28% off on average (our mark is 25%), and 7 are too large in size; the changes between them are 79% off (mark 50%), and 37 of 49 go the right way. This missed our marks. The measurements disagree too: monoclinic ZrO2 has 3.45 J/m² by its heat of solution (Radha et al., 2009), and 1.93 by that of adsorbing water (Drazin and Castro, 2015).", "r²SCAN+rVV10's shifts of the outer atoms, against 18 from diffraction on TiO2, Al2O3, MgO and ZnO: 64% off on average (our mark is 40%), and 12 are too large in size; 16 of 18 have the right sign. This missed our marks.", "The crystals' ionisation energies in HSE06, one-shot or self-consistent, against 9 from photoemission on oxides and GaN: 7% off on average (our mark is 10%), and 3 are too large in size; the changes between them are 71% off (mark 50%), and 24 of 27 go the right way. This missed our marks.", "A search with twice the effort, from another seed, found a lower form, by over 0.02 J/m², in 0 of 40 bare films that keep their phase. The largest gain was 0.00 J/m², or 0% of their mean surface energy.", "The records give the forms so found, but a film with no such start may have missed as much.", "In PBEsol, Quantum ESPRESSO's energies for each area differ from VASP's by 1.1% on average, in 82 of our bare films.", "On average over the 319 of our bare ZrO2 films that had both, one-shot HSE06 differs from self-consistent HSE06 by 0.2% in the energy for each area, +0.05 eV (+0.6%) in the ionisation energy and +0.12 eV (+2.4%) in the gap."], "doubts": ["Some of these results are doubtful; see the notes after them."], "thickness_at_the_crystal's_density_nm": 0.51, "r²SCAN+rVV10_phase": "Of the 14 bonds that its middle has as cut, it has broken 1, and it has made 1 new. As vectors they lie 0.73 Å from the crystal's. The coordination there is 4.9. So it has left its phase, as it was cut.", "energies": {"about": "The film's energy over that of its crystal, for the area of its two faces, so it's their mean.", "excess_energy_J_per_m2": {"r²SCAN+rVV10": 0.983, "r²SCAN": 0.761, "PBEsol": 0.705, "LDA": 0.949, "one-shot HSE06": 0.607, "HSE06": 0.61, "spread_as_percent_of_the_main_value": 38}, "the_compound's_usual_phase": "monoclinic (P2₁/c)", "the_film's_energy_over_that_phase's_crystal_meV_per_cation": {"r²SCAN+rVV10": 853.5, "r²SCAN": 683.8, "PBEsol": 639.5, "LDA": 830.7, "one-shot HSE06": 568.2, "HSE06": 571.0}, "its_own_crystal's_part_of_that_meV_per_cation": {"r²SCAN+rVV10": 34.8, "r²SCAN": 50.0, "PBEsol": 52.3, "LDA": 40.1, "one-shot HSE06": 62.4, "HSE06": 62.7}}, "r²SCAN+rVV10_stress": {"principal_strains_percent": [8.11, -10.15], "energy_gained_by_freeing_the_lattice_meV_per_cation": 479.9}, "r²SCAN+rVV10_polarisation": {"the_crystal's_bound_charge_by_formal_charges": "0.91 e on each face of the cell (55 μC/cm²), positive on the bottom"}, "levels_eV": {"the_top's_vacuum_over_the_bottom's": {"r²SCAN+rVV10": 0.0, "r²SCAN": 0.0, "PBEsol": 0.0, "LDA": 0.0, "HSE06": 0.0}, "about_the_edges": "Against the vacuum beside each face. The film's own edges are its last filled and first empty levels, wherever in the film they lie.", "the_film's_own_edges": {"r²SCAN+rVV10": {"top": {"ionisation_energy": 8.59, "electron_affinity": 3.51}, "bottom": {"ionisation_energy": 8.59, "electron_affinity": 3.51}, "gap": 5.08}, "one-shot HSE06": {"top": {"ionisation_energy": 9.37, "electron_affinity": 3.03}, "bottom": {"ionisation_energy": 9.37, "electron_affinity": 3.03}, "gap": 6.34}, "HSE06": {"top": {"ionisation_energy": 9.37, "electron_affinity": 3.15}, "bottom": {"ionisation_energy": 9.37, "electron_affinity": 3.15}, "gap": 6.22}}}, "r²SCAN+rVV10_structure": {"about": "Coordinations are Hoppe's effective ones, with their weighted bond lengths. An anion's charge is Bader's, with its hydrogens'. A face's anions are those down to 1.2 Å under its outer layer of cations.", "space_group_within_0.05_A": "Pmmn", "its_cut_leaves_two_like_faces": false, "the_crystal": {"coordination": 6.8, "bond_A": 2.148, "bader_charge_e": 2.68, "anions": ["4 O on 3 cations at 2.12 Å, -1.33 e", "4 O on 4 cations at 2.19 Å, -1.35 e"]}, "layers_of_cations_from_the_top": {"coordination": [4.9, 4.9], "bond_A": [2.057, 2.057], "bader_charge_e": [2.61, 2.61]}, "spacings_between_them_A": [2.414], "their_changes_from_the_crystal's_percent": [-5.0], "each_face's_anions_and_any_foreign_ones_inside": {"top": ["2 O on 2 cations at 1.96 Å, -1.23 e", "2 O on 4 cations at 2.23 Å, -1.38 e"], "bottom": ["2 O on 2 cations at 1.96 Å, -1.23 e", "2 O on 4 cations at 2.23 Å, -1.38 e"]}, "cell_A": [[5.114, 0.451, 0.0], [0.469, 5.112, 0.0], [0.0, 0.0, 18.6]], "fractional_positions": {"O": "0.4995 0.2496 0.6223; 0.9995 0.7496 0.6223; 0.9994 0.2495 0.5258; 0.4994 0.7495 0.5258; 0.9994 0.7495 0.4742; 0.4994 0.2495 0.4742; 0.4993 0.7494 0.3777; 0.9993 0.2494 0.3777", "Zr": "0.7494 0.9995 0.5649; 0.2494 0.4995 0.5649; 0.2493 0.9995 0.4351; 0.7493 0.4995 0.4351"}}, "notes_on_the_results": {"doubts": ["This film has left the phase that it was cut from, so its values are those of what it became, and its energy for each area isn't that phase's surface energy. ", "It had left that phase before its lattice was freed."]}, "run_times": ["a crystal's r²SCAN+rVV10 relaxation in VASP, with steps from PET-MAD, 10 runs (12 to 24 atoms): 274 to 1,537 s each on 16 vCPUs (AMD EPYC, Intel Xeon).", "a search of the faces with the learned potential PET-MAD, 2 runs (12 atoms): 195 to 323 s each on 16 vCPUs (AMD EPYC, Intel Xeon).", "a film's r²SCAN+rVV10 relaxation in VASP, with steps from PET-MAD, 5 runs (12 atoms): 154 to 1,291 s each on 8 vCPUs (AMD EPYC, Intel Xeon).", "relaxations with the learned potential PET-MAD (12 atoms): 31 s on 8 vCPUs (AMD EPYC).", "a film's single points in VASP, in r²SCAN+rVV10, r²SCAN, PBEsol and the LDA, with Bader's charges by critic2 (12 atoms): 160 s on 8 vCPUs (AMD EPYC).", "a film's one-shot HSE06 single point in VASP, after one in r²SCAN+rVV10 (12 atoms): 86 s on 16 vCPUs (AMD EPYC).", "a film's HSE06 single point in VASP, after one in r²SCAN+rVV10 (12 atoms): 410 s on 16 vCPUs (Intel Xeon).", "a crystal's single points in VASP, in r²SCAN+rVV10, r²SCAN, PBEsol and the LDA, with Bader's charges by critic2 (12 atoms): 222 s on 8 vCPUs (AMD EPYC).", "a crystal's one-shot HSE06 single point in VASP, after one in r²SCAN+rVV10, 3 runs (12 atoms): 152 to 197 s each on 8 vCPUs (AMD EPYC).", "a crystal's HSE06 single point in VASP, after one in r²SCAN+rVV10 (12 atoms): 718 s on 16 vCPUs (AMD EPYC).", "a crystal's single points in VASP, in r²SCAN+rVV10, r²SCAN, PBEsol and the LDA, with Bader's charges by critic2, 2 runs (12 atoms): 179 to 240 s each on 16 vCPUs (AMD EPYC).", "a crystal's HSE06 single point in VASP, after one in r²SCAN+rVV10, 2 runs (12 atoms): 1,148 to 1,197 s each on 32 vCPUs (AMD EPYC).", "a crystal's r²SCAN+rVV10 relaxation in VASP, with steps from PET-MAD, 2 runs (12 atoms): 330 to 446 s each on 8 vCPUs (Intel Xeon)."]}